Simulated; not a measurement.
{"formula": "MoAs", "space_group": "Pnma", "property": "Raman spectrum", "method": {"name": "harmonic modes at Γ, from force constants by perturbation theory in r²SCAN", "program": "The DFT code, with our own scripts for the modes and their symmetries", "known_error": "In our tests on 8 metals, half of 23 measured Raman lines were met within 2.1%, but three were 13 to 15% off."}, "notes": ["Only a few kinds of bond are examined in naming a mode's motion, so it may also stretch others.", "The lines' areas aren't calculated.", "The k-points can move a metal's low modes far: in our tests a denser mesh raised one by half in one metal, and made a large imaginary one real in another.", "The remaining notes are on the crystal's structure and ground state.", "A real form can lie above another if it is made at high pressure or temperature. DFT can also misrank two forms, as r²SCAN puts rutile above anatase, and hcp Co above bcc."], "caution": "Some of these results are doubtful; see the notes after them.", "values": {"lines_allowed_by_symmetry": 12, "strongest_line_cm-1": null, "strongest_line_percent_of_area": null, "strongest_line_efficiency_1e-9_per_cm_per_sr": null, "total_efficiency_1e-9_per_cm_per_sr": null, "lines": [{"frequency_cm-1": 128, "symmetry": "B1g", "kinetic_energy_and_motion": "Mo 57%, As 43%"}, {"frequency_cm-1": 143, "symmetry": "B2g", "kinetic_energy_and_motion": "As 57%, Mo 43%"}, {"frequency_cm-1": 145, "symmetry": "Ag", "kinetic_energy_and_motion": "Mo 64%, As 36%"}, {"frequency_cm-1": 180, "symmetry": "B3g", "kinetic_energy_and_motion": "As 62%, Mo 38%"}, {"frequency_cm-1": 185, "symmetry": "Ag", "kinetic_energy_and_motion": "As 68%, Mo 32%"}, {"frequency_cm-1": 209, "symmetry": "B2g", "kinetic_energy_and_motion": "Mo 67%, As 33%"}, {"frequency_cm-1": 211, "symmetry": "Ag", "kinetic_energy_and_motion": "As 52%, Mo 48%; stretches Mo–As"}, {"frequency_cm-1": 216, "symmetry": "B3g", "kinetic_energy_and_motion": "Mo 62%, As 38%"}, {"frequency_cm-1": 248, "symmetry": "B1g", "kinetic_energy_and_motion": "As 57%, Mo 43%; stretches Mo–As"}, {"frequency_cm-1": 255, "symmetry": "Ag", "kinetic_energy_and_motion": "Mo 57%, As 43%; stretches Mo–As"}, {"frequency_cm-1": 266, "symmetry": "B2g", "kinetic_energy_and_motion": "As 56%, Mo 44%"}, {"frequency_cm-1": 272, "symmetry": "B2g", "kinetic_energy_and_motion": "As 54%, Mo 46%; stretches Mo–As"}], "optical_modes_by_where_symmetry_allows_them": {"Raman": "4Ag + 2B1g + 4B2g + 2B3g", "infrared": "3B1u + B2u + 3B3u", "neither Raman nor infrared": "2Au"}}, "structure": {"cell": {"a": 6.038, "b": 3.382, "c": 6.373}, "sites": [["Mo", "4c", 0.0143, 0.25, 0.1823], ["As", "4c", 0.189, 0.25, 0.5698]], "relaxed_in": "r²SCAN", "starting_structure": "a calculated one from the Materials Project"}, "ground_state": {"method": "r²SCAN", "program": "dft", "energy_above_hull_meV_per_atom": 44, "magnetic_order": "none"}, "notes_on_the_results": {"notes": ["In r²SCAN the crystal has no gap, so any laser would be in resonance.", "A separate calculation of its harmonic spectrum, by frozen waves, found no imaginary mode at its own wavevectors.", "The remaining notes are on the crystal's structure and ground state.", "Another structure of this formula, one built by analogy with a form of MoP, in space group P-6m2, lies 6 meV per atom below the crystal."]}, "run_times": {"this_property": ["r²SCAN DFPT Γ-point phonons with their ground state (8 atoms, 660 k-points): 7.0 min on 16 vCPUs (AMD EPYC)."]}}